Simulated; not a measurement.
{"formula": "MgSe", "space_group": "Fm-3m", "property": "point defect", "of": {"defect": "Mg vacancy"}, "method": {"name": "HSE06 supercell at one k-point, with the atoms held where r²SCAN left them after a search in PBEsol, and corrected for its size", "program": "VASP 6.6.1, with our DFT code for the band gap and the permittivities, and pydefect 0.10.1 for the correction", "known_error": "This sort of defect wasn't checked systematically, but donors' levels deeper than 0.1 eV were 0.3 eV from measured ones on average, and anion vacancies' 0.5 eV; it binds localised holes less deeply than our study in r²SCAN, by up to 2 eV in the widest gaps."}, "notes": ["At a charge of 0 or above, the vacancy's holes can bond the anions around it in many ways. So further starting structures brought those anions together, or moved one towards the empty site. The most promising new structures, if any, were also relaxed in r²SCAN, and count where it finds them clearly lower. A still lower one isn't ruled out.", "The remaining notes are on the crystal's structure and ground state.", "A real form can lie above another if it is made at high pressure or temperature. DFT can also misrank two forms, as r²SCAN puts rutile above anatase, and hcp Co above bcc.", "The gap in r²SCAN is typically 20 to 30% too narrow, by our tests."], "caution": "Some of these results are doubtful; see the notes after them.", "structure": {"cell": {"a": 5.473}, "sites": [["Mg", "4a", 0, 0, 0], ["Se", "4b", 0.5, 0.5, 0.5]], "relaxed_in": "r²SCAN", "starting_structure": "a measured one from the Crystallography Open Database"}, "values": {"host_band_gap_eV": 2.66, "stable_charges": null, "transition_levels": [{"charges": "+2/-2", "above_valence_band_eV": null, "below_conduction_band_eV": null}]}, "ground_state": {"method": "r²SCAN", "program": "our DFT code", "energy_above_hull_meV_per_atom": 11, "magnetic_order": "none"}, "notes_on_the_results": {"notes": ["Charges from +2 to −2 were calculated, in a supercell of 54 atoms whose images lie 11.6 Å apart. There, at one mean-value k-point, away from Γ, VASP relaxed 19 defect structures with PBEsol, and then, with r²SCAN, the best at each charge that the defect held. A relaxation stops, often at its first step in the second functional, once it is predicted to gain under 4 meV more in the first or 8 meV in the second, and that gain is counted. One that runs out of steps may have up to 50 meV left. The size correction (after Kumagai and Oba) uses a static permittivity of 17.2.", "VASP then ran HSE06 on four of the defect's structures and on the perfect cell, with the atoms held. Those are the states that were stable in r²SCAN or might become so, and the hybrid hasn't tested any other charge. The valence-band top is the perfect cell's highest level, moved by r²SCAN's step from its k-point to the true top, and the gap of 2.7 eV is HSE06's by our DFT code.", "As the Fermi level rises through the gap, the defect's charge seems to go from +2 to −2. (+2/−2) isn't settled: at a charge of −1, the study in r²SCAN, with self-interaction taken out, traps its hole, and the hybrid binds it less than that study does, and by under 0.6 eV if at all, on a structure from that study. Whatever that state's energy, the charges 0 and −2 cross 0.48 eV above the valence-band top and 2.17 eV below the conduction-band bottom. The charge of +2 may not be stable at all, since the state at a charge of −1 may lie lower.", "Counting from the valence-band top, the study from r²SCAN's energies, in the same gap, has (+2/−1) unsettled at 0.37 eV; (−1/−2) at 0.82 eV. That study's energy at a charge of −1 isn't plain r²SCAN's, whose self-interaction tends to spread a carrier. The trapped hole's energy is taken from its orbital, as calculated in the same structure without that carrier.", "At a charge of −2, its 6 nearest Se (at first 2.74 Å away) move about 0.1 Å outwards. At a charge of +2, one Se atom nearby moves 2.3 Å, into the empty site, and then has 4 Se at 2.56 to 2.80 Å.", "With self-interaction taken out, the study in r²SCAN traps a hole 0.82 eV from the valence-band top, at a charge of −1. Methods can differ by half an eV or more on such a carrier, even on one structure.", "These further numbers aren't settled. A state at a charge of −1 isn't counted, since a carrier is bound less than in r²SCAN with its self-interaction taken out. If it is counted, then by HSE06's own states, at +2, 0, −1 and −2, the metastable (−1/−2) lies 0.45 eV above the valence-band top, and (+2/−2) lies 0.50 eV above the valence-band top. The energy of so spread a hole depends on the cell. At its one k-point, the perfect crystal's highest filled level lies 0.04 eV below the valence-band top, and the hole gains up to 0.12 eV by exchange with itself.", "At a charge of +2 it has in effect become Se on Mg's site beside a vacancy of Se. No barrier to that change was calculated, so a plain vacancy may persist, with other levels. Only the nearest neighbours are listed, so longer bonds may be left out.", "HSE06 often makes so wide a gap too narrow, by a few tenths of an eV or, in the widest, by over 2 eV, so levels may lie further from one edge or both than is given, and one just inside the true gap may be missed.", "The remaining notes are on the crystal's structure and ground state.", "The crystal lies 11 meV per atom above another structure of this formula, one from the Materials Project in space group P6_3mc."]}, "run_times": {"this_property": ["Our DFT code, r²SCAN single point (2 atoms, 6×6×6 k-mesh): 4 s on 4 vCPUs (AMD EPYC).", "Our DFT code, HSE06 single point with band energies (2 atoms, 6×6×6 k-mesh, bands at 1 k-point): 6 s on 16 vCPUs (AMD EPYC).", "Our DFT code, r²SCAN single point with band energies (2 atoms, 432 k-points, bands at 4 k-points): 6 s on 4 vCPUs (AMD EPYC).", "Our DFT code, r²SCAN DFPT Γ-point phonons, permittivity and Born charges with their ground state (2 atoms, 6×6×6 k-mesh, further k-points of its own for the field's response): 9 s on 4 vCPUs (Intel Xeon).", "pydefect, finite-size charge corrections, 24 runs: 2 to 3 s each on 4 vCPUs, summing to 54 s.", "Its runs, timed or not, include those on the perfect crystal, and the semilocal search for the defect's structures."]}}